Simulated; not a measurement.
{"formula": "NpIr2Si2", "space_group": "P4/nmm", "property": "Mössbauer parameters", "of": {"nucleus": "237Np"}, "method": {"name": "r²SCAN", "program": "dft", "known_error": "In our tests its isomer shifts missed 6 measured ones by 6 mm/s on average, of a range of 92."}, "notes": ["The parameters are for atoms at rest. They are calculated with harder PAW data than usual. Velocities are for the γ ray of 59.54 keV. The coupling is eQVzz, for the ground level's tabulated quadrupole moment Q of +3886 mb (Stone, IAEA, INDC(NDS)-0833, 2021).", "The isomer shift is against NpAl₂, from the density at the nucleus by a straight line that is fitted to the measured shifts of 6 sites. So few sites, of which only one is in a metal, make the known error itself unsure. The one of Np(VI) was missed by 16 mm/s when it was left out of the fit. We haven't compared this nucleus's calculated couplings with measured ones.", "Spin–orbit coupling is left out, which can move the gradients at and beside Np and Ir. In our tests it moved some heavy elements' by next to nothing, and Bi's in Bi₂Se₃ by over half.", "The gradients are those of the magnetic state, whose order, uneven filling of the orbitals or slight distortion can give a site a gradient or an asymmetry that the structure's symmetry forbids.", "The remaining notes are on the crystal's structure and ground state.", "A real form can lie above another if it is made at high pressure or temperature. DFT can also misrank two forms, as r²SCAN puts rutile above anatase, and hcp Co above bcc.", "A partly filled 5f shell has several states in r²SCAN, and a calculation can end in one that is up to 0.1 eV per atom above the lowest, with another gap and another ranking of the magnetic orders. In our tests, r²SCAN's volumes for metals with moments on uranium, plutonium or americium ran from 6% too small to 15% too large.", "The ground state's moments on neptunium are the spins alone, without the orbital moments that spin–orbit coupling brings. The real moments on neptunium, and their order, may be quite different, and in many such metals they vanish.", "DFT can miss strong correlation in the 5f bands of neptunium, so the real states at the Fermi level may be quite different.", "r²SCAN can give a metal moments that are too large, or that the real one lacks, and can choose the wrong order."], "caution": "The crystal's structure or ground state is in some doubt; see the notes after the results.", "structure": {"origin_choice": 2, "cell": {"a": 4.143, "c": 9.844}, "sites": [["Np", "2c", 0.25, 0.25, 0.2563], ["Ir", "2a", 0.75, 0.25, 0], ["Ir", "2c", 0.25, 0.25, 0.6277], ["Si", "2b", 0.75, 0.25, 0.5], ["Si", "2c", 0.25, 0.25, 0.8699]], "relaxed_in": "r²SCAN", "starting_structure": "a calculated one from the Materials Project"}, "values": {"sites": {"Np": {"isomer_shift_mm_per_s": 13, "quadrupole_coupling_mm_per_s": null}}}, "ground_state": {"method": "r²SCAN", "program": "dft", "energy_above_hull_meV_per_atom": 10, "magnetic_order": "antiferromagnetic"}, "notes_on_the_results": {"notes": ["At Np the calculation gives a quadrupole coupling eQVzz of +27.36 mm/s, from Vzz = +14.0 along c and η = 0.15, with Vzz in 10²¹ V/m².", "No quadrupole coupling is given as a value, since the f shell may be partly filled, and this calculation can't be relied on for which of its orbitals are filled.", "No hyperfine field is given, since at Np it usually comes mostly from the 5f electrons' orbital moment, which needs spin–orbit coupling.", "The remaining notes are on the crystal's structure and ground state.", "The crystal lies 10 meV per atom above another structure of this formula, one built by analogy with a form of UIr₂Si₂, in space group I4/mmm.", "In its magnetic order, a distortion strains the crystal by up to 1.1% and shifts atoms by up to 0.02 Å, which is averaged out in the structure that is given."]}, "run_times": {"this_property": ["r²SCAN single point with electric field gradients (20 atoms, 540 k-points, spin-polarised, 800 eV cutoff): 6.9 min on 32 vCPUs (AMD EPYC).", "r²SCAN single point with electric field gradients (20 atoms, 252 k-points, spin-polarised, 800 eV cutoff): 9.2 min on 16 vCPUs (AMD EPYC).", "Together these used 6.1 vCPU-hours."]}}